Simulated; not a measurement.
{"formula": "TmPO4", "space_group": "I4_1/amd", "property": "Seebeck coefficient against doping and temperature", "of": {"carriers": "electrons"}, "method": {"name": "Boltzmann equation at a constant relaxation time, on HSE06's bands without spin–orbit coupling, as our own script fitted them to its levels and r²SCAN's", "program": "Our DFT code and BoltzTraP2 26.3.1", "known_error": "In our only tests with gaps over 1 eV in r²SCAN, on three oxides and TiCoSb, whose gaps reach 2.2 eV, it fell short of all 14 measured coefficients, typically by a third. Those tests were with spin–orbit coupling."}, "notes": ["BoltzTraP2 interpolated the bands from 152 k-points that symmetry leaves distinct, and misses further points near the edges by about 4 meV.", "Each mass is that of one parabolic band with as many electrons and the same conductivity or Seebeck coefficient.", "The values without an axis are for grains of all orientations side by side.", "While one sign of carrier conducts, the coefficient depends on how the relaxation time changes with energy, and not on its length. The second set of values has scattering in proportion to the density of states, which in doped crystals missed measurements by more, nearly always falling short, and sometimes had the wrong sign.", "Doping only moves the Fermi level in the static crystal's bands, which is crude at 10²¹ per cm³. Phonon drag and polarons are left out, and whether the crystal can be so doped or so heated isn't calculated.", "The remaining notes are on the crystal's structure and ground state.", "Tm is calculated as trivalent, with its 4f electrons held in the core, so their moment and levels are left out. Its PAW file is pslibrary's, regenerated with an added f projector that was set by agreement with VASP.", "Tm's empty 4f level may really lie below the conduction band, and narrow the gap.", "The gap in r²SCAN is usually too narrow, unless a real 4f level lies inside it."], "caution": "Some of these results are doubtful; see the notes after them.", "structure": {"origin_choice": 2, "cell": {"a": 6.803, "c": 5.947}, "sites": [["Tm", "4a", 0, 0.75, 0.125], ["P", "4b", 0, 0.25, 0.375], ["O", "16h", 0, 0.0735, 0.2129]], "relaxed_in": "r²SCAN", "starting_structure": "a measured one from the Crystallography Open Database"}, "values": {"net_doping_per_cm3": [1e+18, 1e+19, 1e+20, 1e+21], "seebeck_coefficient_microvolt_per_K": {"300 K": [-419, -235, -141, -79], "600 K": [-630, -436, -269, -144], "900 K": [-744, -546, -356, -193]}, "seebeck_coefficient_with_scattering_by_density_of_states_microvolt_per_K": {"300 K": [-346, -159, -4, 5], "600 K": [-474, -278, -98, 7], "900 K": [-569, -371, -180, -36]}, "seebeck_coefficient_by_axis_microvolt_per_K": {"a": {"300 K": [-420, -236, -145, -77], "600 K": [-635, -441, -273, -147], "900 K": [-750, -553, -362, -199]}, "c": {"300 K": [-416, -231, -131, -82], "600 K": [-619, -425, -259, -137], "900 K": [-727, -529, -339, -175]}}, "conductivity_over_relaxation_time_1e18_per_ohm_m_s": {"300 K": [0.055, 0.53, 4.2, 25], "600 K": [0.034, 0.34, 3.0, 22], "900 K": [0.024, 0.24, 2.3, 19]}, "conductivity_over_relaxation_time_by_axis_1e18_per_ohm_m_s": {"a": {"300 K": [0.056, 0.55, 4.4, 27], "600 K": [0.036, 0.36, 3.2, 24], "900 K": [0.026, 0.26, 2.5, 21]}, "c": {"300 K": [0.052, 0.5, 3.8, 21], "600 K": [0.03, 0.3, 2.6, 18], "900 K": [0.02, 0.2, 1.9, 15]}}, "fermi_level_above_the_conduction_band_bottom_eV": {"300 K": [-0.06, 0.01, 0.11, 0.22], "600 K": [-0.21, -0.09, 0.04, 0.19], "900 K": [-0.41, -0.23, -0.05, 0.15]}, "conductivity_mass_in_electron_masses": {"300 K": [0.51, 0.53, 0.67, 1.1], "600 K": [0.83, 0.84, 0.94, 1.3], "900 K": [1.2, 1.2, 1.2, 1.5]}, "seebeck_mass_in_electron_masses": {"300 K": [0.56, 0.6, 1.2, 2.7], "600 K": [1.4, 1.5, 1.8, 2.9], "900 K": [2.3, 2.3, 2.5, 3.0]}, "highest_power_factor_over_relaxation_time_1e10_W_per_m_K2_s": {"300 K": 17, "600 K": 45, "900 K": 71}, "doping_at_that_power_factor_per_cm3": {"300 K": 6e+20, "600 K": 1e+21, "900 K": 1e+21}, "seebeck_coefficient_at_that_power_factor_microvolt_per_K": {"300 K": -100, "600 K": -144, "900 K": -193}, "gap_of_these_bands_eV": 8.13}, "ground_state": {"method": "r²SCAN", "program": "our DFT code", "energy_above_hull_meV_per_atom": 0, "magnetic_order_without_4f_moments": "none"}, "notes_on_the_results": {"notes": ["The bands are r²SCAN's, corrected by a fit to HSE06's own levels at 57 k-points. Near the edges the fit misses a point that is left out of it by about 1 meV, on average.", "The bands have a gap of 8.13 eV, against a gap of 6.99 eV in r²SCAN. The 4f electrons of Tm are held in the core. That leaves out their moments, which would scatter the carriers, and their levels, which may lie in the gap and trap them.", "Within 0.3 eV of their bottom, the conduction bands have minima at Γ (one valley) and at a point near k = (0.38, 0.38, 0) (4 valleys, 0.14 eV higher). Here k is in the reciprocal axes of the conventional cell. Valleys with a barrier of under 15 meV between them count as one.", "These bands leave out spin–orbit coupling, which our DFT code can't give with the PAW files that we made to hold 4f in the core. It would change the coefficient wherever it splits or moves a band's edge. In VASP's r²SCAN, the bands have a gap of 6.96 eV with it, and a gap of 6.97 eV without.", "The highest power factor is sought among the dopings of 10¹⁷ to 10²¹ per cm³ that give the coefficient the carriers' own sign, and leave the Fermi level within 0.5 eV of the gap. At 600 and 900 K it is still rising at one of those limits.", "The remaining notes are on the crystal's structure and ground state.", "Learned potentials relaxed some other structures of this formula and put them higher, and DFT didn't calculate them, so one may still be lower."]}, "run_times": {"this_property": ["Our DFT code, r²SCAN single point with band energies, 3 runs (12 atoms, 4×4×4 k-mesh): from 5 s (bands at 9 k-points) to 7 s (bands at 36 k-points) on 4 vCPUs (Intel Xeon), summing to 18 s.", "Our DFT code, r²SCAN single point with band energies (12 atoms, 4×4×4 k-mesh, bands at 141 k-points): 5 s on 16 vCPUs (AMD EPYC).", "Gaussian-process model of a hybrid's correction to the bands, 3 runs: 1 to 2 s each on 4 vCPUs (AMD EPYC), summing to 4 s.", "Our DFT code, HSE06 single point with band energies, 2 runs (12 atoms, 32 k-points, light settings): 49 s (bands at 20 k-points) and 80 s (bands at 28 k-points) on 16 vCPUs (Intel Xeon).", "BoltzTraP2, band interpolation and Boltzmann transport (12 atoms, 10 bands, 152 irreducible k-points): 7 s on 4 vCPUs (AMD EPYC).", "BoltzTraP2, band interpolation and search for valleys (12 atoms, 10 bands, 152 irreducible k-points): 3 s on 4 vCPUs (AMD EPYC).", "Together these used 38 vCPU-minutes."]}}